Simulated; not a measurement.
{"formula": "IrF5", "space_group": "C2/c", "property": "surface energy and band edges", "of": {"face": "(1 1 0)", "termination": "F, with F at 0.33 Å and F at 0.80 Å beneath it as cut"}, "method": {"name": "r²SCAN+rVV10 on a slab, with HSE06 for the band edges that are marked so", "program": "dft", "known_error": "Magnets with a gap are untested, and on ten faces of other crystals ionisation energies were on average 0.8 eV too low in r²SCAN and 0.4 eV off in HSE06, and up to 1.7 and 1.1 too low."}, "notes": ["The slab was started in the crystal's magnetic order, and no other was tried at the face.", "Layers, chains or molecules can stay where the learned potential left them, with forces under the limit, so the outer atoms' moves are unsure.", "The moments are sizes, for each element's outermost atoms, however deep those lie. Each is within a sphere whose radius is about 0.4 of its atom's shortest bond, so a change in that bond at the face changes the value by that alone.", "The cut breaks no bond between nearest neighbours.", "The slab's atoms weren't shaken in DFT, so any distortion that orders the orbitals at the face may have been missed. In our tests with a U on six faces whose ions have a choice of orbitals, shaking lowered two surface energies, by 12 and 23%.", "The slab is bare and stoichiometric. A learned potential (PET-OMat) chose its cut and starting positions, from which r²SCAN+rVV10 relaxed it, with its middle held. A reconstruction may have been missed.", "The values leave out spin–orbit coupling.", "The remaining notes are on the crystal's structure and ground state.", "Without a U, the gap in r²SCAN+rVV10 of a compound with moments on an open d shell can be several times too narrow.", "The magnetic orders were compared without spin–orbit coupling, which is strong on Ir, and can change which is lowest.", "r²SCAN+rVV10 can choose the wrong magnetic order, or give one to a crystal that really has none."], "caution": "The crystal's structure or ground state is in some doubt; see the notes after the results.", "values": {"surface_energy_J_per_m2": 0.16, "ionisation_energy_eV": 8.61, "electron_affinity_eV": 8.19, "ionisation_energy_hse06_eV": 9.84, "electron_affinity_hse06_eV": 8.02, "gap_at_face_eV": 0.43, "tensile_surface_stress_averaged_over_directions_N_per_m": 0.0, "outer_atoms_move_out_from_slab_middle_A": {"F": 0.02}, "moment_within_spheres_of_topmost_atoms_μB": {"Ir": 0.83}, "their_moment_within_spheres_in_the_crystal_μB": {"Ir": 0.83}}, "structure": {"cell": {"a": 9.515, "b": 4.793, "c": 7.165, "beta": 112.44}, "sites": [["Ir", "4a", 0, 0, 0], ["F", "4e", 0, 0.1725, 0.25], ["F", "8f", 0.0955, 0.3181, 0.9514], ["F", "8f", 0.1923, 0.1423, 0.6393]], "relaxed_in": "r²SCAN+rVV10", "starting_structure": "a calculated one from the Alexandria database", "slab": {"atoms": 120, "thickness_A": 21.0, "surface_cell": {"a": 7.16, "b": 10.62, "gamma": 109.4}}}, "ground_state": {"method": "r²SCAN+rVV10", "program": "dft", "energy_above_hull_meV_per_atom": 36, "magnetic_order": "antiferromagnetic"}, "notes_on_the_results": {"notes": ["The remaining notes are on the crystal's structure and ground state.", "By the formula's charges, its Ir has four 5d electrons, and in an octahedron spin–orbit coupling usually leaves such an ion with no moment (J = 0). So the real crystal may well have no moments on Ir, and no order of them. In our tests K₂OsBr₆ and Ba₂YIrO₆ kept their moments even with the coupling, though both are really non-magnetic (Warzanowski et al., doi:10.1103/PhysRevB.108.125120, 2023; and Hammerath et al., arXiv:1707.06027, 2017)."]}, "run_times": {"this_property": ["The learned potential PET-OMat, first guess at the structure, which DFT may not use (24 atoms): 8 s on 4 vCPUs (AMD EPYC).", "The learned potential PET-OMat, screening and relaxations of candidate slabs, 5 runs: from 9 s (at most 96 atoms) to 11 min (at most 96 atoms, 12 faces) on 16 vCPUs, summing to 28 min.", "r²SCAN+rVV10 relaxation in a fixed cell, 5 runs (spin-polarised, cell with vacuum): from 2.0 min (48 atoms, 20 k-points, 4 steps) to 8.1 min (168 atoms, 4 k-points, 4 steps) on 16 vCPUs (Intel Xeon), summing to 19 min.", "r²SCAN+rVV10 relaxation in a fixed cell (264 atoms, 4 k-points, spin-polarised, cell with vacuum, 4 steps): 7.9 min on 32 vCPUs (Intel Xeon).", "r²SCAN+rVV10 single point, 11 runs (spin-polarised): from 16 s (24 atoms, 96 k-points) to 25 min (264 atoms, 8 k-points, cell with vacuum) on 16 vCPUs (Intel Xeon), summing to 47 min.", "r²SCAN+rVV10 single point with band energies, 5 runs (spin-polarised): from 14 s (24 atoms, 45 k-points, bands at 1 k-point) to 25 min (264 atoms, 8 k-points, bands at 11 k-points, cell with vacuum) on 16 vCPUs (Intel Xeon), summing to 35 min.", "HSE06 single point with band energies (24 atoms, 45 k-points, bands at 3 k-points, spin-polarised): 97 s on 16 vCPUs (Intel Xeon).", "HSE06 single point, 2 runs (spin-polarised, cell with vacuum): 9.7 min (48 atoms, 12 k-points) and 13 min (72 atoms, 6 k-points) on 16 vCPUs (Intel Xeon).", "Together these used 45 vCPU-hours.", "These runs were for 3 cuts of its faces together."]}}